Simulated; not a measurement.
{"formula": "CsYMnTe3", "space_group": "Cmcm", "property": "magnetic ground state among collinear orders", "method": {"name": "r²SCAN+rVV10", "program": "dft", "known_error": "On insulators without a U in our tests, it told rightly whether a magnet has a net moment or is an antiferromagnet in 124 of 135, missed measured ordered moments by 0.4 μB on average, and gave an order to 9 of 22 that really have none. Its competing phases and elements may have used any of our builds. Put on one zero, their energies agreed within 0.13 meV per atom in nine of ten, but about one magnetic run in fifty ended in another state."}, "notes": ["The moments are spins alone, and a site's is that within a sphere whose radius is about 0.4 of its atom's shortest bond.", "The values with spin–orbit coupling rest on a further run, with no atom moved and the spins started along c. All the others leave it out.", "Without a U, the gap in r²SCAN+rVV10 of a compound with moments on an open d shell can be several times too narrow.", "With spin–orbit coupling a gap in r²SCAN+rVV10 is usually too narrow, so it needn't be nearer the real one than the gap without."], "caution": "Some of these results are doubtful; see the notes after them.", "structure": {"cell": {"a": 4.428, "b": 16.717, "c": 11.709}, "sites": [["Cs", "4c", 0, 0.2564, 0.25], ["Y", "4a", 0, 0, 0], ["Mn", "4c", 0, 0.5398, 0.25], ["Te", "4c", 0, 0.9417, 0.25], ["Te", "8f", 0, 0.3762, 0.5539]], "relaxed_in": "r²SCAN+rVV10", "starting_structure": "a calculated one, made by putting other elements into a structure from the Materials Project or the Crystallography Open Database and relaxing it with the learned potential PET-OMat"}, "values": {"magnetic_order": "antiferromagnetic", "kind_of_order_is_decided_in_this_method": true, "net_moment_μB_per_formula_unit": 0.0, "site_moments_μB": {"Mn": [4.26, -4.26]}, "with_spin_orbit": {"sizes_of_spin_moments_μB": {"Mn": 4.26}}, "without_it_on_the_same_k_points": {"sizes_of_spin_moments_μB": {"Mn": 4.26}}, "list_of_orders": [{"order": "the ground state's order (spins opposed in all of the Mn–Mn pairs at 4.45 Å, none at 6.01 Å and half at 8.64 Å)", "energy_meV_per_magnetic_atom": -58}, {"order": "spins opposed in all of the Mn–Mn pairs at 4.45 Å, half at 6.01 Å and half at 8.64 Å", "energy_meV_per_magnetic_atom": -47}, {"order": "spins opposed in all of the Mn–Mn pairs at 4.45 Å, all at 6.01 Å and half at 8.64 Å", "energy_meV_per_magnetic_atom": -36}, {"order": "spins opposed in none of the Mn–Mn pairs at 4.45 Å, all at 6.01 Å and none at 8.64 Å", "energy_meV_per_magnetic_atom": -35}, {"order": "parallel spins", "energy_meV_per_magnetic_atom": 0}]}, "ground_state": {"method": "r²SCAN+rVV10", "program": "dft", "energy_above_hull_meV_per_atom": 0}, "notes_on_the_results": {"notes": ["By their coarse meshes of k-points, the list's energies can be several meV off.", "Spins are opposed in all of the Mn–Mn pairs at 4.43 Å and in none at 6.00 Å. The spins form alternating (110) layers, 4.3 Å apart.", "This is the lowest state found from nine collinear starts. The list's distances and energies, per Mn, are from rougher runs with fewer k-points, on the structure relaxed from parallel spins. With the two compared states relaxed and with the full k-points, this state lies 59 meV per Mn below parallel spins. The list leaves out further states, from −34 up.", "The ground state's band edges weren't searched for again with spin–orbit coupling, so its gap with that may be too wide."]}}